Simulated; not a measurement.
{"formula": "NbNi3", "space_group": "Pmmn", "property": "relaxed structure and ground state", "method": {"name": "PBE", "program": "dft", "in_general": "The crystal is relaxed with density functional theory in a plane-wave PAW code, using PBE, a GGA functional, with spin. DFT starts from a learned potential's guess (PET-MAD or PET-OMat) where that lies near the starting structure, and from the starting structure too where the guess goes far. A few collinear magnetic orders are tried wherever a moment survives, and the relaxation keeps the starting symmetry unless such an order lowers it. All this is at 0 K, for perfectly ordered crystals, without zero-point energy, spin–orbit coupling, a Hubbard U or long-range dispersion forces."}, "values": {"volume_Å3_per_atom": 12.4, "density_g_per_cm3": 9.01, "formation_energy_eV_per_atom": -0.313, "band_gap_eV": 0.0, "magnetic_order": "none"}, "structure": {"origin_choice": 2, "cell": {"a": 4.254, "b": 5.117, "c": 4.555}, "sites": [["Nb", "2a", 0.25, 0.25, 0.1512], ["Ni", "2b", 0.25, 0.75, 0.1819], ["Ni", "4e", 0.25, 0.0007, 0.6593]], "relaxed_in": "PBE", "starting_structure": "a measured one from the Crystallography Open Database", "before_relaxation": {"space_group": "Pmmn", "origin_choice": 2, "cell": {"a": 4.25, "b": 5.11, "c": 4.54}, "sites": [["Nb", "2a", 0.25, 0.25, 0.167], ["Ni", "2b", 0.25, 0.75, 0.167], ["Ni", "4e", 0.25, 0, 0.667]]}}, "measured": ["Measured at an unlisted temperature: a = 4.250 Å, b = 5.110 Å and c = 4.540 Å (Zhurnal Neorganicheskoi Khimii 3, 1626, 1958; COD 1522733). The relaxed volume is 0.6% larger. In the measured cell, the relaxed fractional coordinates put every atom within 0.08 Å of its measured place."], "notes_on_the_results": {"notes": ["Relaxed NbNi₃: space group Pmmn, 8 atoms in the primitive cell, 12.40 Å³ per atom, 9.01 g/cm³", "Neighbours: Nb has 12 Ni at 2.56 to 2.64 Å [anticuboctahedron]. Ni1 has 8 Ni (2 at 2.52, 4 at 2.58 and 2 at 2.70 Å) and 4 Nb (2 at 2.56 and 2 at 2.61 Å) [anticuboctahedron]. Ni2 has 8 Ni at 2.52 to 2.70 Å and 4 Nb (1 at 2.58, 2 at 2.63 and 1 at 2.64 Å) [anticuboctahedron]. The shortest Nb–Nb distance is 3.60 Å.", "Formation energy: −0.313 eV per atom, from bcc Nb (space group Im-3m) and ferromagnetic fcc Ni (space group Fm-3m).", "Magnetism: no moments. No lower state came from starting with parallel spins.", "Band gap (PBE): none, so it is a metal. The density of states at the Fermi level, averaged over about 0.1 eV, is 0.69 per eV per atom."]}, "run_times": {"this_calculation": ["PBE single point, 5 runs (8 atoms): from 5 s (300 k-points, light settings) to 22 s (864 k-points) on 4 vCPUs, summing to 62 s.", "PBE relaxation (8 atoms, 420 k-points, 5 steps): 21 s on 4 vCPUs (Intel Xeon).", "PBE single point with band energies (8 atoms, 480 k-points, bands at 360 k-points): 15 s on 4 vCPUs (AMD EPYC).", "Together these used 6.5 vCPU-minutes."]}}